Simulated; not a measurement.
{"formula": "TlSrScBr6", "space_group": "P-31c", "property": "relaxed structure and formation energy", "method": {"name": "r²SCAN+rVV10", "program": "our DFT code"}, "notes": ["A learned potential took the relaxation's first steps, and DFT finished it. No distortion of lower symmetry was looked for, except any that an order of spins or orbitals brings, so the crystal may be unstable against one.", "The values with spin–orbit coupling rest on a further run, with no atom moved. All the others leave it out. In our tests on six compounds, our DFT code and VASP differed by 0.01 eV per atom on average in the coupling's effect on the formation energy.", "The hull is built from a list of measured and predicted phases of these elements, in the same method. Most of those were relaxed by a learned potential and then loosely by DFT, which in a few left the potential's cell as it was.", "In our tests the cohesive energies of 22 transition metals missed by 0.4 eV per atom on average, and a compound carries its elements' errors in proportion.", "Without spin–orbit coupling, which lowers free atoms of Tl, Pb, Bi and Po, the cohesive energy is too high.", "Our list of phases has no other structure of this formula, so none was compared.", "The gap of a halide in r²SCAN+rVV10 is typically 25 to 35% too narrow, by our tests."], "structure": {"cell": {"a": 7.471, "c": 13.187}, "sites": [["Tl", "2b", 0, 0, 0], ["Sr", "2c", "1/3", "2/3", 0.25], ["Sc", "2d", "2/3", "1/3", 0.25], ["Br", "12i", 0.0378, 0.3873, 0.6314]], "relaxed_in": "r²SCAN+rVV10", "before_relaxation": {"source": "a calculated one from the Alexandria database", "space_group": "P-31c", "cell": {"a": 7.543, "c": 13.903}, "sites": [["Tl", "2b", 0, 0, 0], ["Sr", "2c", "1/3", "2/3", 0.25], ["Sc", "2d", "2/3", "1/3", 0.25], ["Br", "12i", 0.0383, 0.3864, 0.6369]]}}, "values": {"formation_energy_eV_per_atom": -1.851, "energy_above_hull_meV_per_atom": 50, "cohesive_energy_eV_per_atom": 3.78, "band_gap_eV": 2.93, "gap_is_direct": false, "least_direct_gap_eV": 3.07, "density_g_per_cm3": 4.25, "volume_Å3_per_atom": 35.42, "magnetic_order": "none", "formation_energy_with_spin_orbit_eV_per_atom": -1.828, "band_gap_with_spin_orbit_eV": 2.88, "least_direct_gap_with_spin_orbit_eV": 2.99, "dimensions_of_bonding": 3, "is_polar": false, "nearest_neighbours_Å": {"Sc–Br": 2.66, "Sr–Br": 3.03, "Tl–Br": 3.26}, "neighbours": {"Tl": "6 Br at 3.26 Å [TlBr₆ octahedron, angles 86 to 94°]", "Sr": "6 Br at 3.03 Å [SrBr₆ octahedron, angles 75 to 96°]", "Sc": "6 Br at 2.66 Å [ScBr₆ octahedron, angles 88 to 94°]", "Br": "1 Sc at 2.66 Å, 1 Sr at 3.03 Å and 1 Tl at 3.26 Å"}, "lowest_mixture_of_other_formulas": [{"formula": "TlSr2Br5", "space_group": "P2_1/c", "share_of_atoms": 0.444, "formation_energy_eV_per_atom": -2.073, "structure_is_from": "the Materials Project"}, {"formula": "ScBr3", "space_group": "R-3", "share_of_atoms": 0.37, "formation_energy_eV_per_atom": -1.954, "structure_is_by_analogy": true}, {"formula": "Tl3ScBr6", "space_group": "P4_2/m", "share_of_atoms": 0.185, "formation_energy_eV_per_atom": -1.377, "structure_is_by_analogy": true}], "energy_above_that_mixture_meV_per_atom": 50}, "notes_on_the_results": {"notes": ["Through its 6 Br, Tl shares corners with 6 Sr and 6 Sc. Through its 6 Br, Sr shares edges with 3 Sc, and corners with 6 Tl. Through its 6 Br, Sc shares edges with 3 Sr, and corners with 6 Tl.", "The formation energy is relative to hcp Tl, fcc Sr (ferromagnetic in r²SCAN+rVV10, unlike the real metal; the moments lower that metal by about 8 meV per Sr atom), hcp Sc (ferromagnetic in r²SCAN+rVV10, unlike the real metal; the moments lower that metal by about 40 meV per Sc atom) and solid Br₂.", "No moments survive from a start with parallel spins.", "The band gap is indirect, from Γ to M. The least direct gap lies at Γ."], "on_the_method": {"known_error": "On compounds with a large volume per atom in our tests, it missed measured formation enthalpies by 0.06 eV per atom and volumes by 1.7% on average. Its competing phases and elements may have used any of our builds. Put on one zero, their energies agreed within 0.13 meV per atom in nine of ten, but about one magnetic run in fifty ended in another state."}}, "run_times": {"relaxation_and_ground_state": ["The learned potential PET-MAD, first guess at the structure, which DFT may not use (18 atoms): 18 s on 4 vCPUs (AMD EPYC).", "Our DFT code, r²SCAN+rVV10 single point, 2 runs (18 atoms): 16 s (12 k-points) and 20 s (18 k-points, spin-polarised) on 4 vCPUs (Intel Xeon).", "Our DFT code, r²SCAN+rVV10 relaxation, 3 runs (18 atoms): from 9 s (18 k-points, 2 steps) to 13 s (18 k-points, 7 steps) on 16 vCPUs (AMD EPYC), summing to 31 s.", "Our DFT code, r²SCAN+rVV10 single point with band energies (18 atoms, 18 k-points, bands at 25 k-points): 10 s on 16 vCPUs (AMD EPYC).", "Our DFT code, r²SCAN+rVV10 single point with band energies (18 atoms, 18 k-points, bands at 9 k-points): 18 s on 4 vCPUs (Intel Xeon).", "Our DFT code, r²SCAN+rVV10+SOC single point with band energies (18 atoms, 12 k-points, bands at 9 k-points): 13 s on 16 vCPUs (AMD EPYC).", "Together these used 19 vCPU-minutes."]}}